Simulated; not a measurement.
{"property": "how strain changes a hop's barrier", "host": "zinc-blende ZnS", "formula": "ZnS", "defect": "an interstitial Na", "symbol": "Na_i", "method": "Plane-wave PAW DFT, in a supercell of 256 sites with one k-point away from Γ, Gaussian smearing of 0.01 eV and no symmetry, at 0 K and without vibrations, dispersion or spin–orbit coupling. The starts are the lowest form and the highest saddle of the lowest path for long-range travel that a search with elastic bands had found in r²SCAN, without strain and with an older build. r²SCAN relaxed the atoms to 0.005 eV/Å without strain, and to 0.01 at each strain of the series. The saddle, to twice those forces, came from a minimum-mode search that tested its curvature and order once but not its ends, and was mostly followed by relaxations across that mode and our own Newton steps along it. HSE06 and PBEsol each moved the atoms again, without strain. Each method has its own lattice and elastic constants, and its cutoff's middle is 450 eV in r²SCAN, 390 eV in HSE06 and 390 eV in PBEsol. Each relaxed cell was searched for lower electronic states. A strained one starts from the unstrained structure and magnetic order, so another form may come lower under strain. Dipoles come from the stress less the perfect supercell's, averaged over the defect's own symmetry. Charged formation energies have Kumagai and Oba's correction, with r²SCAN's static permittivity and its slope in the strain. Their dipoles take the band edge's own slope, in place of the program's estimated offset. A barrier is a plain difference of energies.", "known_error": "This kind missed its check against measurements. The main methods missed five measured migration volumes, all small, by 93% of their mean size on average. Only one was in a host with a gap, germanium, where r²SCAN has the right sign but over twice the size. No saddle's anisotropy was checked. A migration volume can depend on the supercell's size, mostly in oxides and Ge. In r²SCAN a larger supercell changed 13 of 77 migration volumes by over 10% and 0.5 Å³, with a median of 19% among those. Ten of them were among the 32 in oxides, and two among the five in Ge.", "definitions": "Strain and stress are positive in tension. The conventional cell's a lies along x and its b in the plane of x and y, and tensors are listed as xx, yy, zz, yz, xz and xy. The elastic dipole is minus the formation energy's slope in the strain, with the atoms' chemical potentials fixed. The relaxation volume is that energy's slope in the pressure, where 1 Å³ is 6.24 meV/GPa. It's the crystal's change of volume at a fixed number of sites. An atom's listed neighbours are only its nearest, and may leave out bonds that are over about a tenth longer. A charged defect's values depend on where its electrons go, and have the Fermi level tied to the valence band's top unless they name the conduction band. Where a strain splits either edge, dipoles and slopes take its mean. The barrier is the saddle's energy over the lowest form's, which needn't lie beside it, and leaves out the defect's formation. The migration dipole is the saddle's less the mean over the lowest form's orientations, and a positive migration volume means that pressure raises the barrier. Under biaxial strain the crystal is a film on the named plane with a free face, and under uniaxial stress a bar along the named direction with free sides, both by linear elasticity. Slopes are for the printed orientation under each equivalent plane or direction. The series takes at each sign the one that lowers the energy most, as if the defect could turn, and does so for the form and the saddle separately, so it gives the easiest copy of this hop, which needn't be enough for long-range travel. The barrier's slopes hold only while a strain splits the lowest form's orientations by less than kT.", "notes": ["This charge needn't be the stable one at a given Fermi level."], "host_crystal": {"space_group": "F-43m", "a_b_c_Å": {"r²SCAN": [5.39, 5.39, 5.39], "HSE06": [5.425, 5.425, 5.425], "PBEsol": [5.357, 5.357, 5.357]}, "volume_per_atom_Å3": {"r²SCAN": 19.58, "HSE06": 19.96, "PBEsol": 19.21}, "bulk_modulus_GPa": {"r²SCAN": 79, "HSE06": 75, "PBEsol": 79}, "elastic_constants_in_r²SCAN_GPa": {"C11": 107, "C12": 64, "C44": 50}, "band_gap_eV": {"r²SCAN": 2.71, "HSE06": 3.28, "PBEsol": 2.09}, "gap_under_pressure_meV_per_GPa": {"r²SCAN": 58.5, "HSE06": 63.2, "PBEsol": 54.6}}, "lowest_form": {"charge": 1, "net_spin_μB": 0, "structure_in_r²SCAN": {"point_group_within_0.04_Å": "-43m", "in_words": "One Na lies between the sites, with 4 Zn at 2.59 Å and 6 S at 2.69 Å.", "nearest_atoms_Å": ["Na 0.00 0.00 0.00", "Zn 1.49 1.49 1.49", "Zn 1.49 -1.49 -1.49", "Zn -1.49 1.49 -1.49", "Zn -1.50 -1.49 1.49", "S 0.00 0.00 2.69", "S 0.00 0.00 -2.69", "S 0.00 -2.69 0.00", "S 2.69 0.00 0.00", "S -2.69 0.00 0.00", "S 0.00 2.69 0.00"]}, "Bader_charges_and_volumes_in_r²SCAN": "Na +0.81 e and 7.0 Å³; the perfect host's S -0.97 e and 26.1 Å³; the perfect host's Zn +0.97 e and 13.1 Å³", "elastic_dipole_eV": {"r²SCAN": [8.1, 8.1, 8.1, 0.0, 0.0, 0.0], "HSE06": [7.5, 7.5, 7.5, 0.0, 0.0, 0.0], "PBEsol": [8.2, 8.2, 8.2, 0.0, 0.0, 0.0]}, "relaxation_volume_Å3": {"r²SCAN": 16.6, "HSE06": 16.1, "PBEsol": 16.7}, "relaxation_volume_with_the_Fermi_level_at_the_conduction_band_Å3": {"r²SCAN": 25.9, "HSE06": 26.2, "PBEsol": 25.4}}, "saddle": {"charge": 1, "net_spin_μB": 0, "structure_in_r²SCAN": {"point_group_within_0.04_Å": "1", "in_words": "One Na lies between the sites, with 3 S at 2.40 to 2.48 Å and 3 Zn at 2.65 to 2.68 Å. One Zn has 3 S at 2.22 to 2.35 Å and 1 Na at 2.67 Å, and lies 0.80 Å from a site of Zn, which in the perfect crystal has 4 neighbours at a mean 2.33 Å. The host's other largest moves are Zn by 0.37 Å, S by 0.34 Å and Zn by 0.32 Å.", "nearest_atoms_Å": ["Zn -0.08 1.21 -0.55", "Na 0.08 -1.21 0.55", "S -1.85 2.17 -1.48", "S 0.94 2.08 1.29", "S 1.08 -0.56 -1.57", "S -2.02 -0.67 1.56", "S 0.96 -3.37 1.40", "Zn -0.66 -2.00 2.97", "Zn 2.52 -2.15 -0.01"]}, "Bader_charges_and_volumes_in_r²SCAN": "Na +0.81 e and 7.7 Å³; Zn +0.90 e and 14.4 Å³", "elastic_dipole_eV": {"r²SCAN": [12.4, 11.3, 12.6, -3.4, -4.3, -0.8], "HSE06": [11.9, 10.9, 12.1, -3.4, -4.1, -0.7], "PBEsol": [12.3, 10.9, 12.5, -3.3, -4.4, -0.4]}, "relaxation_volume_Å3": {"r²SCAN": 24.7, "HSE06": 24.8, "PBEsol": 24.2}, "relaxation_volume_with_the_Fermi_level_at_the_conduction_band_Å3": {"r²SCAN": 34.0, "HSE06": 34.9, "PBEsol": 32.9}}, "hop": {"largest_moves_between_its_ends": "Na by (1.4, 1.3, 1.4) Å", "barrier_eV": {"r²SCAN": 0.98, "HSE06": 0.93, "PBEsol": 0.94}, "migration_dipole_eV": {"r²SCAN": [4.3, 3.1, 4.5, -3.4, -4.3, -0.8], "HSE06": [4.4, 3.3, 4.6, -3.4, -4.1, -0.7], "PBEsol": [4.1, 2.7, 4.3, -3.3, -4.4, -0.4]}, "migration_volume_Å3": {"r²SCAN": 8.1, "HSE06": 8.7, "PBEsol": 7.5}, "slopes_of_the_barrier": {"meV_per_%_of_biaxial_strain": {"(0 0 1)": {"r²SCAN": -20, "HSE06": -23, "PBEsol": -16}, "(0 1 0)": {"r²SCAN": -50, "HSE06": -50, "PBEsol": -50}, "(1 0 0)": {"r²SCAN": -25, "HSE06": -28, "PBEsol": -21}}, "meV_per_%_of_strain_under_uniaxial_stress": {"[1 1 0]": {"r²SCAN": -3, "HSE06": -5, "PBEsol": -5}, "[1 -1 0]": {"r²SCAN": -18, "HSE06": -19, "PBEsol": -12}, "[1 0 -1]": {"r²SCAN": -67, "HSE06": -66, "PBEsol": -69}, "[0 1 1]": {"r²SCAN": 20, "HSE06": 19, "PBEsol": 22}, "[0 1 -1]": {"r²SCAN": -45, "HSE06": -47, "PBEsol": -43}, "[1 0 1]": {"r²SCAN": 16, "HSE06": 15, "PBEsol": 17}}}, "classical_rates_with_an_assumed_prefactor_of_1e13_per_s": {"at_400_°C": {"log10_of_hops_per_s": {"r²SCAN": 5.7, "HSE06": 6.0, "PBEsol": 5.9}, "factor_at_1_GPa_of_pressure": {"r²SCAN": 0.42, "HSE06": 0.39, "PBEsol": 0.45}, "range_of_the_methods_in_decades": 0.4}}}, "agreement_of_the_methods": "Each of the defect's volumes and slopes has 3 methods. Of the 13 that aren't close to zero, they agree on every sign, and their range is a median 9% of the largest size.", "series_in_r²SCAN": {"hydrostatic_pressure": {"volume_change_%": [-1.5, 0.0, 1.5], "pressure_GPa": [1.22, 0.0, -1.14], "lowest_form": {"mean_distance_from_Na_to_its_4_nearest_Zn_Å": [2.576, 2.588, 2.6]}, "saddle": {"mean_distance_from_Na_to_its_3_nearest_S_Å": [2.425, 2.437, 2.449]}, "barrier_eV": [1.038, 0.98, 0.919]}, "biaxial_strain_on_(0 0 1)_unless_another_is_named": {"strain_%": [-2.0, -1.0, 0.0, 1.0, 2.0], "stress_GPa": [-2.03, -0.98, 0.0, 0.92, 1.78], "volume_change_per_unit_strain": 0.8, "lowest_form": {"mean_distance_from_Na_to_its_4_nearest_Zn_Å": [2.575, 2.582, 2.588, 2.595, 2.601]}, "saddle": {"plane": ["(0 0 1)", "(0 0 1)", null, "(0 1 0)", "(0 1 0)"], "mean_distance_from_Na_to_its_3_nearest_S_Å": [2.438, 2.437, 2.437, 2.451, 2.464]}, "barrier_eV": [1.004, 0.996, 0.98, 0.925, 0.863]}, "uniaxial_stress_along_[1 1 0]_unless_another_is_named": {"strain_%": [-1.0, 0.0, 1.0], "stress_GPa": [-0.99, 0.0, 0.96], "volume_change_per_unit_strain": 0.41, "lowest_form": {"mean_distance_from_Na_to_its_4_nearest_Zn_Å": [2.585, 2.588, 2.592]}, "saddle": {"direction": ["[0 1 1]", null, "[1 0 -1]"], "mean_distance_from_Na_to_its_3_nearest_S_Å": [2.438, 2.437, 2.452]}, "barrier_eV": [0.958, 0.98, 0.909]}}, "run_times": ["r²SCAN relaxation and search for lower states of the perfect supercell, in the DFT code (256 atoms): 191 s on 32 vCPUs (AMD EPYC).", "r²SCAN relaxation and search for lower states, in the DFT code (257 atoms): 205 s on 32 vCPUs (Intel Xeon).", "r²SCAN relaxations and searches for lower states under strain of the perfect supercell, in the DFT code, 6 runs (256 atoms): 377 to 923 s each on 32 vCPUs (AMD EPYC, Intel Xeon).", "r²SCAN relaxations and searches for lower states under strain, in the DFT code (257 atoms): 3,583 s on 32 vCPUs (Intel Xeon).", "r²SCAN saddle search and search for lower states, in the DFT code (257 atoms): 1,051 s on 32 vCPUs (AMD EPYC 9755).", "r²SCAN saddle searches and searches for lower states under strain, in the DFT code (257 atoms): 1,997 s on 32 vCPUs (AMD EPYC 9755).", "HSE06 relaxation and search for lower states of the perfect supercell, in the DFT code (256 atoms): 50 s on one H200.", "HSE06 relaxation and search for lower states, in the DFT code (257 atoms): 57 s on one H100.", "HSE06 saddle search and search for lower states, in the DFT code (257 atoms): 65 s on one H100.", "PBEsol relaxation and search for lower states of the perfect supercell, in the DFT code (256 atoms): 278 s on 16 vCPUs (Intel Xeon).", "PBEsol relaxation and search for lower states, in the DFT code (257 atoms): 285 s on 16 vCPUs (AMD EPYC 9755).", "PBEsol saddle search and search for lower states, in the DFT code (257 atoms): 325 s on 16 vCPUs (AMD EPYC 9755)."]}